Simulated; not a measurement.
{"formula": "MgPtAu", "space_group": "Cmcm", "property": "orbital make-up of the electronic states", "method": {"name": "r²SCAN, with Löwdin's projections of the states", "program": "our DFT code", "known_error": "In our tests on 61 crystals, our DFT code and VASP agreed within 0.05 eV on a centre and 1 point on a share nine times in ten, but another choice of orbitals often changes a share by 10 to 60% of itself, and typically moves a centre by 0.1 eV, or by 0.3 for an early metal's d and 0.7 for a metal's p."}, "notes": ["Our DFT code projects the states on free atoms' orbitals, made orthogonal by Löwdin's method, and our own script averages over energy, so counts and shares are approximate.", "A shell's centre is the mean energy of the middle 80% of its filled states, over all its element's atoms, and its marks are the means around their 10% and 90% points. Its count includes its share of the bonds, so a formally empty shell has one too.", "Energies are from the Fermi level, and states are counted down to −12 eV. A shell may have gaps between its marks, so its centre is a mean and needn't be a level. Weight in a distant band can pull a mark far out, and the centre too.", "Densities of states are of both spins, and are converged to about 5%, except beside narrow peaks and in dips. Those at the Fermi level are averaged over about 0.1 eV, so beside a steep edge they take in its tail.", "These states are calculated without spin–orbit coupling, which would split Au 5d and Pt 5d."], "caution": "Some of these results are doubtful; see the notes after them.", "values": {"filled_shells": {"Pt 5d": {"electrons_per_atom": 9.3, "centre_eV": -2.91, "lower_mark_eV": -5.4, "upper_mark_eV": -1.1}, "Au 5d": {"electrons_per_atom": 9.8, "centre_eV": -4.8, "lower_mark_eV": -6.1, "upper_mark_eV": -2.6}}, "states_at_the_fermi_level_per_eV_per_atom": 0.3, "mean_states_per_eV_per_atom_in_ranges_from_the_fermi_level": {"−1.5 to 0 eV": 0.61, "−0.3 to 0 eV": 0.33, "0 to 0.3 eV": 0.29, "0 to 1.5 eV": 0.27}, "shares_at_the_fermi_level_percent": {"Pt 5d": 33, "Au 5d": 9, "the rest": 59}, "states_at_the_fermi_level_per_eV_per_atom_of_its_element": {"Pt 5d": 0.3, "Au 5d": 0.078}}, "structure": {"cell": {"a": 3.953, "b": 12.264, "c": 4.07}, "sites": [["Mg", "4c", 0, 0.1006, 0.25], ["Pt", "4c", 0, 0.7499, 0.25], ["Au", "4c", 0, 0.4191, 0.25]], "relaxed_in": "r²SCAN", "starting_structure": "a calculated one from the Alexandria database"}, "ground_state": {"method": "r²SCAN", "program": "our DFT code", "energy_above_hull_meV_per_atom": 76, "magnetic_order": "none"}, "notes_on_the_results": {"notes": ["Within 1.5 eV of the Fermi level the density of states, per eV and atom and averaged over about 0.1 eV, is highest (1.27) at the lower end of that range. Within 1.5 eV of the Fermi level it is lowest (0.21) at +0.80 eV.", "The rest of the states lies in shells that aren't named, such as most elements' outer s, or in no orbital, as between the atoms. At the Fermi level it is so large that the named shells are a poor description. Most metals' empty p shells aren't projected on, so their neighbours' counts and shares take in part of that weight."]}, "run_times": {"this_property": ["Our DFT code, r²SCAN single point with density of states (6 atoms, 900 k-points, 5,184-point k-mesh for the density of states): 32 s on 16 vCPUs (Intel Xeon)."]}}